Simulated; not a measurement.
{"formula": "SrGeO3", "space_group": "Pm-3m", "property": "the electronic and static permittivities, Born charges and optical vibrations at Γ", "method": {"name": "the dielectric response, starting from the crystal as relaxed in HSEsol", "program": "our DFT code", "run_in": "HSEsol", "as_run": ["Our DFT code calculated the response to a field and the vibrations at Γ by perturbation theory in HSEsol, for the relaxed crystal."], "by_quantity": ["birefringence: HSEsol, of the electrons alone, at long wavelengths; in size", "refractive index: HSEsol, of the electrons alone, at long wavelengths"], "in_general": "Perturbation theory gives the electronic permittivity and, except in most magnets, the Born charges. Where it can't take the ground state's functional, another stands in. Harmonic vibrations give the ions' part. Against measurements, r²SCAN's electronic permittivity was typically 5% off (HSE06's 2%), at worst 31% high or 66% low, and the top frequency 3%. Across 120 crystals, r²SCAN's static permittivity was typically 4% off below 20, and 21% above. Our DFT code gives the electrons' response and force constants. A repeat uses VASP. Our own scripts take slopes where runs give only forces or Berry phases, impose symmetry and sum rules, find the modes, and apply Gonze and Lee's formulas."}, "notes": ["Our DFT code calculated the response to a field and the vibrations at Γ by perturbation theory in HSEsol, for the relaxed crystal."], "structure": {"cell": {"a": 3.764}, "sites": [["Sr", "1a", 0, 0, 0], ["Ge", "1b", 0.5, 0.5, 0.5], ["O", "3c", 0, 0.5, 0.5]], "relaxed_in": "HSEsol", "starting_structure": "a measured one from the Crystallography Open Database"}, "values": {"electronic_permittivity": 3.95, "static_permittivity": 19.1, "refractive_index": 1.988, "birefringence": 0, "lowest_optical_vibration_at_Γ_in_cm⁻¹": 183, "highest_vibration_at_Γ_without_the_longitudinal_shift_in_cm⁻¹": 654, "highest_vibration_at_Γ_with_the_longitudinal_shift_in_cm⁻¹": 785}, "notes_on_the_results": {"notes": ["Electronic permittivity ε∞, with the ions held: 3.95. Well below the gap and above the vibrations, the mean gives a refractive index of 1.988.", "Born charges in e, as means over directions: Sr +2.57, Ge +4.51, O −2.36 (principal values −3.47, −1.81 and −1.81).", "Static permittivity, with the ions free and the cell held: 19.1. Of the 15.1 that the ions add to the mean, 10.7 comes from the vibration at 288 cm⁻¹ (kinetic energy 64% O and 36% Ge) and 3.46 from that at 183 cm⁻¹ (58% Sr, 26% Ge and 16% O). The polar vibrations' mean frequency, weighted by what each adds and taken over inverse squares, is 254 cm⁻¹.", "Optical vibrations at Γ, without the longitudinal shift, in cm⁻¹: 183* (×3), 288* (×3), 300 (×3), 654* (×3). Those marked * are infrared-active. The lowest one's kinetic energy is 58% Sr, 26% Ge and 16% O, and the highest one's 97% O. With the field that a long polar wave brings, the highest frequency in any direction is 785 cm⁻¹, and that vibration's kinetic energy is 86% O and 13% Ge."]}, "run_times": {"this_calculation": ["Our DFT code, HSEsol DFPT Γ-point phonons with their ground state (5 atoms, 256 k-points): 2.2 min on 16 vCPUs (AMD EPYC).", "Our DFT code, HSEsol single point (5 atoms, 5×5×5 k-mesh): 16 s on 16 vCPUs (AMD EPYC).", "Our DFT code, HSEsol DFPT permittivity and Born charges with their ground state (5 atoms, 5×5×5 k-mesh, 6×6×6 k-mesh for the field's response in a reduced basis, 4×4×4 k-mesh for the exact exchange in that response): 47 s on 16 vCPUs (AMD EPYC).", "Together these used 52 vCPU-minutes."]}}